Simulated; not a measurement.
{"formula": "Rb2AgScI6", "space_group": "Fm-3m", "property": "spin–orbit splittings at the band edges", "method": {"name": "r²SCAN with spin–orbit coupling", "program": "dft", "known_error": "In our tests on 11 semiconductors with no atom heavier than tellurium, r²SCAN's split-off energies were typically 5% under the measured ones (in Carrier and Wei, arXiv:cond-mat/0403409), while its gaps are usually too narrow, and its spin splittings have had only one test against measurement (Sakano et al., arXiv:1205.3005)."}, "notes": ["The bands, and so the gap, were made self-consistent with spin–orbit coupling, with no atom moved.", "The crystal has an inversion, which with time reversal keeps every level twofold, so no band's spins are split.", "The remaining notes are on the crystal's structure and ground state.", "r²SCAN+rVV10 puts Cu's and Ag's filled d levels too high, so such a compound's gap is typically 1 to 2 eV too narrow, and can close.", "With spin–orbit coupling a gap in r²SCAN+rVV10 is usually too narrow, so it needn't be nearer the real one than the gap without."], "structure": {"cell": {"a": 11.677}, "sites": [["Rb", "8c", 0.25, 0.25, 0.25], ["Ag", "4a", 0, 0, 0], ["Sc", "4b", 0.5, 0.5, 0.5], ["I", "24e", 0.2542, 0, 0]], "relaxed_in": "r²SCAN+rVV10", "starting_structure": "a calculated one from the Open Quantum Materials Database"}, "values": {"r²SCAN_gap_without_the_coupling_eV": 2.47, "r²SCAN_gap_with_the_coupling_eV": 2.25, "valence_top_at": "L", "conduction_bottom_at": "X", "valence_spin_splitting_meV": 0, "valence_spin_splitting_coefficient_α_eV_Å": 0, "conduction_spin_splitting_meV": 0, "conduction_spin_splitting_coefficient_α_eV_Å": 0}, "ground_state": {"method": "r²SCAN+rVV10", "program": "dft", "energy_above_hull_meV_per_atom": 41, "magnetic_order": "none"}, "notes_on_the_results": {"notes": ["Without the coupling, neither edge is a threefold level that lies clear of the other bands, so no split-off energy is given."]}, "run_times": {"this_property": ["r²SCAN single point, 2 runs (10 atoms): 7 s (3×3×3 k-mesh) and 15 s (5×5×5 k-mesh) on 4 vCPUs (Intel Xeon).", "r²SCAN single point with band energies, 2 runs (10 atoms, 3×3×3 k-mesh): 18 s (bands at 22 k-points) and 19 s (bands at 21 k-points) on 4 vCPUs (Intel Xeon).", "r²SCAN+SOC single point with band energies (10 atoms, 3×3×3 k-mesh, with a search for the band edges over many further k-points): 12 s on 16 vCPUs (Intel Xeon).", "Together these used 7.1 vCPU-minutes."]}}